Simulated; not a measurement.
{"fragment": "(CH3)3CNH2", "formula": "C4H11N", "covered_by": "CH2CHCH2*, 3 in the cell, or 3.0 a nm²", "face": "Rh(111)", "about": "Part of a network of reactions for the thermal atomic layer deposition of Rh on itself. The slab was cut from the crystal at rev-vdW-DF2's lattice (a = 3.811 Å), and is 6.6 Å thick, with its lowest 50% of atoms held. In rev-vdW-DF2's tests of this slab with Cl, CO and an adatom, a finer k-mesh than the energies' moved an energy of adsorption by up to 0.01 eV (0.6%), a wider cell (where the site was the same) by 0.04 eV (2.1%), and more held layers by 0.06 eV (3.0%), where the percentages are of those energies' mean size. The clean slab has no moment in rev-vdW-DF2, but r²SCAN+rVV10 has a magnetic state that is 3 meV an atom lower, which isn't used.", "method": "Plane-wave PAW DFT in our DFT code. rev-vdW-DF2 made the structures and vibrations, from starts that learned potentials proposed, and r²SCAN+rVV10, optB88-vdW and RPBE are single points on those structures. optB88-vdW is close kin to rev-vdW-DF2, so their agreement shows little. RPBE has no dispersion, so it binds large fragments too weakly, to the slab and to each other. A star marks what is adsorbed. Energies are electronic, with no zero-point energy unless they say so. PET-MAD ran with D3 dispersion. The slab is Rh64, with its lowest 32 atoms held, in a cell of 1.01 nm² by 25 Å, with a dipole correction. Its k-mesh is 2×2 shifted for structures and 3×3 shifted for energies, which are extrapolated from a Gaussian smearing of 0.2 eV. Each energy had a search for lower electronic states. rev-vdW-DF2's also tested for a magnet, and the other methods have spin only where it found one. In a bond or a structure the slab's atoms are marked (s) and the layer's (l), and z is from the slab's highest atom under the layer alone. Atoms count as bonded within 1.22 times the sum of their covalent radii plus 0.1 Å, and hollows of different stacking aren't told apart. Wavenumbers are with the slab held still, so by the reduced mass the stretch of a bond to one of its atoms is too low, by up to about half where that atom is much the lighter. The layer is held still too, so the stretch of a heavy atom's bond to one of its light atoms can be several times too low. The layer's copies are spectators, and whatever the equation names is added to them. Every structure has that same count, which stay whole on the slab but are arranged anew, and its energy is taken against the layer alone, as its own search arranged it, which needn't be the lowest way. What is added can squeeze the spectators into the rest of a small cell, which can cost more than on a wide face at this coverage. Only a metal atom that is added, bare or in a complex, may bond to spectators, and not if one of its ligands is their like. Any other bond to one counts as another species, and so as another step. Whether such a layer would form, or last at a process's temperature, isn't tested here.", "the_layer_alone_in_rev-vdW-DF2": {"copies_by_their_bonds": {"C to 1 Rh (×3)": 3}}, "known_errors": ["Against 9 binding energies of H, O and small molecules on Ru, Rh and Ir, derived from measurements, the mean absolute error was 0.33 eV (29% of the mean size) in rev-vdW-DF2, 0.49 (43%) in r²SCAN+rVV10, 0.33 (29%) in optB88-vdW and 0.29 (25%) in RPBE. In rev-vdW-DF2, all of them were too strong. RPBE's error is mostly that of NH₃ and two alkanes, which it binds too weakly or not at all. In rev-vdW-DF2, 7 differences between them of over 0.2 eV (0.61 on average) were 25% off, and 100% had the right sign. So rev-vdW-DF2 missed our pass mark (0.2 eV and 25%, with differences under 50% off and 85% right in sign). Trends between faces are barely tested. No measured case had a halogen, a precursor or a large ligand, or was on Mo or a compound.", "That check is of clean faces. Among spectators only two values were checked, water's binding among O on Ru and CO's barrier to burning among O on Rh (with 0.44 of a layer, against the measured 0.5), and the mean absolute error was 0.18 eV (20% of the mean size) in rev-vdW-DF2, 0.33 (37%) in r²SCAN+rVV10, 0.18 (21%) in optB88-vdW and 0.27 (30%) in RPBE. These are too few for a pass.", "A lower arrangement may exist. A fragment that is no step's reactant has seldom had such a start.", "Of 161 random states and tops on covered faces, a search twice as long from another seed found one lower by over 0.1 eV for 29 (18%), by 1.12 eV at most, and only a higher one for 25. It found one for 1 of the 2 that had none.", "In 14 random cases with no spin in the narrower cells, VASP's r²SCAN+rVV10 gave the saddles' heights over their two ends within 0.008 eV of this program's on average (1.0% of their mean size), and 0.04 eV at worst."], "search": "The learned potential PET-MAD relaxed 72 starts, and then 32 changes to the lowest. Another learned potential relaxed the lowest again. DFT relaxed 5 of the proposed structures.", "reaction": "(CH3)3CNH2(g) → (CH3)3CNH2*", "its_energy_eV": {"covered": {"rev-vdW-DF2": -0.7, "r²SCAN+rVV10": -0.96, "optB88-vdW": -0.78, "RPBE": 1.03, "range": "1.99 eV, 229% of their mean size (0.26 eV without RPBE)", "signs": "differ, but only by RPBE's"}, "clean": {"rev-vdW-DF2": -1.44, "r²SCAN+rVV10": -1.67, "optB88-vdW": -1.51, "RPBE": -0.32}}, "rise_from_the_clean_face_eV": {"rev-vdW-DF2": 0.74, "r²SCAN+rVV10": 0.71, "optB88-vdW": 0.73, "RPBE": 1.34, "range": "0.63 eV, 72% of their mean size (0.03 eV without RPBE)", "signs": "agree"}, "in_rev-vdW-DF2": {"bonded": "N to 1 Rh", "bonded_on_the_clean_face": "N to 1 Rh", "bonds_to_the_slab_Å": {"N14–Rh(s)": [2.19]}, "own_bonds_Å": {"C1–C5": 1.53, "C5–C6": 1.52, "C5–C10": 1.53, "C5–N14": 1.51}, "bader_charge_e": 0.13, "bader_charges_e": {"C1": 0.01, "C5": 0.32, "C6": 0.01, "C10": 0.01, "N14": -0.94}, "work_function_eV": {"the_layer_alone": 4.13, "with_it": 3.53}, "wavenumbers_cm-1": "48 65 81 126 159 194 228 271 283 337 361 404 436 517 567 738 867 908 919 938 987 998 1048 1091 1180 1229 1293 1342 1347 1373 1404 1413 1421 1437 1449 1452 1552 2857 2893 2933 2967 2973 2999 3001 3006 3010 3271 3389", "to_the_nearest_spectators_Å": ["H9–H(l) 2.16", "H15–C(l) 2.24", "H16–H(l) 2.53"], "structure_Å": "C1 0.00 0.00 3.10; H2 0.38 0.56 3.97; H3 -1.07 0.22 3.00; H4 0.50 0.37 2.19; C5 0.27 -1.49 3.28; C6 1.77 -1.74 3.35; H7 2.25 -1.08 4.10; H8 2.22 -1.54 2.36; H9 1.99 -2.78 3.63; C10 -0.43 -2.02 4.54; H11 -0.03 -1.52 5.44; H12 -1.51 -1.83 4.51; H13 -0.26 -3.10 4.66; N14 -0.24 -2.27 2.10; H15 -1.25 -2.44 2.21; H16 0.20 -3.20 2.11; Rh(s) -0.17 -1.87 -0.05; H(l) 3.22 -4.07 2.41; C(l) -3.34 -1.67 1.95; H(l) -0.56 -5.60 2.37"}, "run_times": ["a search for a fragment's layers with the learned potential PET-MAD (136 atoms): 3,012 s on 16 vCPUs (AMD EPYC).", "anneals by molecular dynamics, and relaxations with a learned potential, and not DFT (88 atoms): 107 s on one shared H100.", "relaxations with a learned potential, and not DFT, 2 runs (88 to 104 atoms): 1 to 3 s each on one shared H100.", "rev-vdW-DF2 relaxation of a slab in our DFT code, 10 runs (88 to 104 atoms): 74 to 334 s each on 16 vCPUs (AMD EPYC).", "rev-vdW-DF2 single point on a slab in our DFT code, with a search for lower electronic states, 3 runs (88 to 104 atoms): 38 to 322 s each on 16 vCPUs (AMD EPYC).", "a search for a fragment's poses with the learned potential PET-MAD (80 atoms): 501 s on 16 vCPUs (AMD EPYC).", "a search for a fragment's poses among spectators with the learned potential PET-MAD (104 atoms): 718 s on 16 vCPUs (Intel Xeon).", "r²SCAN+rVV10 single point on a slab in our DFT code, with a search for lower electronic states, 2 runs (88 to 104 atoms): 129 to 365 s each on 16 vCPUs (AMD EPYC, Intel Xeon).", "optB88-vdW single point on a slab in our DFT code, with a search for lower electronic states, 2 runs (88 to 104 atoms): 55 to 79 s each on 16 vCPUs (AMD EPYC).", "RPBE single point on a slab in our DFT code, with a search for lower electronic states, 2 runs (88 to 104 atoms): 44 to 161 s each on 16 vCPUs (AMD EPYC, Intel Xeon).", "rev-vdW-DF2 force constants of an adsorbate by finite differences in our DFT code, 3 runs (104 atoms): 546 to 824 s each on 16 vCPUs (AMD EPYC, Intel Xeon)."]}